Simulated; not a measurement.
{"formula": "YCuAs2", "space_group": "I4/mmm", "property": "Bader charges", "method": {"name": "r²SCAN, with Bader's analysis of the density", "program": "our DFT code", "known_error": "In our tests on over 100 crystals, our DFT code's and VASP's mean charges of an element differed by 0.01 e in the median, and by about 0.3 e at most, in perchlorates, where our DFT code's match a calculation with all the electrons."}, "notes": ["Sites are numbered by element in the order of the structure's list, and are given only where an element's atoms differ by 0.05 e or more.", "A Bader charge is not an oxidation state: in a salt it's usually smaller, and in an alloy it also counts how the atoms share the space.", "Our own script averages the atoms' charges, and gives any maximum of the density on a bond between two like atoms of a non-metal or metalloid to those atoms.", "Electrons between the atoms, as in an electride, count as an atom's unless the density has a maximum there."], "caution": "The crystal's structure or ground state is in some doubt; see the notes after the results.", "values": {"mean_charges_e": {"Y": 1.77, "Cu": 0.11, "As": -0.94}, "charges_of_unlike_sites_e": {"As1": -0.67, "As2": -1.2}, "mean_basin_volumes_Å3": {"Y": 15.0, "Cu": 13.0, "As": 23.5}}, "structure": {"cell": {"a": 3.88, "c": 19.921}, "sites": [["Y", "4e", 0, 0, 0.1182], ["Cu", "4d", 0, 0.5, 0.25], ["As", "4c", 0, 0.5, 0], ["As", "4e", 0, 0, 0.3285]], "relaxed_in": "r²SCAN", "starting_structure": "a calculated one from the Alexandria database"}, "ground_state": {"method": "r²SCAN", "program": "our DFT code", "energy_above_hull_meV_per_atom": 17, "magnetic_order": "none"}, "notes_on_the_results": {"notes": ["The remaining notes are on the crystal's structure and ground state.", "The crystal lies 17 meV per atom above another structure of this formula, a measured one (COD 8100824) in space group P4/nmm."]}, "run_times": {"this_property": ["Our DFT code, r²SCAN single point with Bader charges (8 atoms, 675 k-points): 23 s on 4 vCPUs (AMD EPYC)."]}}